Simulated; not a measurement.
{"formula": "ScSn3", "space_group": "Cmcm", "property": "orbital make-up of the electronic states", "method": {"name": "r²SCAN, with Löwdin's projections of the states", "program": "our DFT code", "known_error": "In our tests on 61 crystals, our DFT code and VASP agreed within 0.05 eV on a centre and 1 point on a share nine times in ten, but another choice of orbitals often changes a share by 10 to 60% of itself, and typically moves a centre by 0.1 eV, or by 0.3 for an early metal's d and 0.7 for a metal's p."}, "notes": ["Our DFT code projects the states on free atoms' orbitals, made orthogonal by Löwdin's method, and our own script averages over energy, so counts and shares are approximate.", "A shell's centre is the mean energy of the middle 80% of its filled states, over all its element's atoms, and its marks are the means around their 10% and 90% points. Its count includes its share of the bonds, so a formally empty shell has one too.", "Energies are from the Fermi level, and states are counted down to −17 eV. A shell may have gaps between its marks, so its centre is a mean and needn't be a level. Weight in a distant band can pull a mark far out, and the centre too.", "Densities of states are of both spins, and are converged to about 5%, except beside narrow peaks and in dips. Those at the Fermi level are averaged over about 0.1 eV, so beside a steep edge they take in its tail.", "The rest of the states lies in shells that aren't named, such as most elements' outer s, or in no orbital, as between the atoms. Most metals' empty p shells aren't projected on, so their neighbours' counts and shares take in part of that weight.", "The d shell of Sc is wide enough to take in part of the neighbours' states, so its weight in the filled states and at the Fermi level can be too high.", "These states are calculated without spin–orbit coupling, which would split Sn 5p.", "The remaining notes are on the crystal's structure and ground state.", "r²SCAN puts grey tin, the reference for Sn, about 0.1 eV per atom too far below white tin, the metal (against the real difference in Mehl et al., arXiv:2010.07168). So a metal's formation energy can be about 0.1 eV too high for each Sn atom, as our fit to measured intermetallics also finds, with a wide scatter. That changes its energy above the hull only where elemental Sn is a competing phase."], "values": {"filled_shells": {"Sc 3d": {"electrons_per_atom": 2.0, "centre_eV": -1.74, "lower_mark_eV": -5.8, "upper_mark_eV": -0.3}, "Sn 5s": {"electrons_per_atom": 1.5, "centre_eV": -7.28, "lower_mark_eV": -10.1, "upper_mark_eV": -2.7}, "Sn 5p": {"electrons_per_atom": 2.7, "centre_eV": -3.1, "lower_mark_eV": -7.9, "upper_mark_eV": -0.8}}, "states_at_the_fermi_level_per_eV_per_atom": 0.37, "mean_states_per_eV_per_atom_in_ranges_from_the_fermi_level": {"−1.5 to 0 eV": 0.55, "−0.3 to 0 eV": 0.41, "0 to 0.3 eV": 0.32, "0 to 1.5 eV": 0.52}, "shares_at_the_fermi_level_percent": {"Sn 5p": 52, "Sc 3d": 37, "Sn 5s": 8, "the rest": 3}, "states_at_the_fermi_level_per_eV_per_atom_of_its_element": {"Sc 3d": 0.54, "Sn 5s": 0.037, "Sn 5p": 0.25}}, "structure": {"cell": {"a": 4.289, "b": 21.336, "c": 4.317}, "sites": [["Sc", "4c", 0, 0.0759, 0.25], ["Sn", "4c", 0, 0.4531, 0.25], ["Sn", "4c", 0, 0.6813, 0.25], ["Sn", "4c", 0, 0.8184, 0.25]], "relaxed_in": "r²SCAN", "starting_structure": "a calculated one from the Alexandria database"}, "ground_state": {"method": "r²SCAN", "program": "our DFT code", "energy_above_hull_meV_per_atom": 27, "magnetic_order": "none"}, "notes_on_the_results": {"notes": ["Within 1.5 eV of the Fermi level the density of states, per eV and atom and averaged over about 0.1 eV, is highest (0.91) at +1.35 eV. Within 1.5 eV of the Fermi level it is lowest (0.31) at +0.20 eV."]}, "run_times": {"this_property": ["Our DFT code, r²SCAN single point with density of states (8 atoms, 648 k-points, 3,840-point k-mesh for the density of states): 35 s on 16 vCPUs (AMD EPYC)."]}}